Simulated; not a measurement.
{"formula": "MgAl2B28", "space_group": "P1", "property": "Bader charges", "method": {"name": "r²SCAN, with Bader's analysis of the density", "program": "our DFT code", "known_error": "In our tests on over 100 crystals, our DFT code's and VASP's mean charges of an element differed by 0.01 e in the median, and by about 0.3 e at most, in perchlorates, where our DFT code's match a calculation with all the electrons."}, "notes": ["Sites are numbered by element in the order of the structure's list, and are given only where an element's atoms differ by 0.05 e or more.", "A Bader charge is not an oxidation state: in a salt it's usually smaller, and in an alloy it also counts how the atoms share the space.", "Our own script averages the atoms' charges, and gives any maximum of the density on a bond between two like atoms of a non-metal or metalloid to those atoms."], "caution": "The crystal's structure or ground state is in some doubt; see the notes after the results.", "values": {"mean_charges_e": {"Mg": 1.73, "Al": 2.42, "B": -0.23}, "charges_of_unlike_sites_e": {"Al1": 2.45, "Al2": 2.45, "Al3": 2.45, "Al4": 2.32, "B1": -0.45, "B2": -0.13, "B3": -0.14, "B4": -0.12, "B5": -0.17, "B6": -0.06, "B7": -0.41, "B8": -0.32, "B9": -0.61, "B10": -0.11, "B11": -0.16, "B12": -0.65, "B13": 0.08, "B14": -0.15, "B15": -0.1, "B16": -0.56, "B17": -0.05, "B18": -0.17, "B19": -0.09, "B20": -0.66, "B21": -0.32, "B22": -0.15, "B23": 0.1, "B24": -0.15, "B25": -0.1, "B26": -0.16, "B27": -0.15, "B28": -0.29, "B29": -0.27, "B30": -0.07, "B31": -0.13, "B32": -0.1, "B33": 0.0, "B34": -0.13, "B35": -0.2, "B36": -0.3, "B37": -0.1, "B38": -0.29, "B39": -0.87, "B40": -0.43, "B41": -0.08, "B42": -0.06, "B43": -0.16, "B44": -0.01, "B45": -0.89, "B46": -0.23, "B47": -0.42, "B48": -0.13, "B49": -0.39, "B50": -0.13, "B51": -0.11, "B52": -0.29, "B53": -0.22, "B54": -0.38, "B55": -0.11, "B56": -0.39}, "mean_basin_volumes_Å3": {"Mg": 5.6, "Al": 4.1, "B": 8.2}}, "structure": {"cell": {"a": 7.159, "b": 7.16, "c": 10.931, "alpha": 101.39, "beta": 102.52, "gamma": 111.38}, "sites": [["Mg", "1a", -0.0048, -0.0004, -0.0035], ["Mg", "1a", 0.4899, 0.2032, 0.2805], ["Al", "1a", 0.0111, 0.6215, 0.3887], ["Al", "1a", 0.2978, 0.6463, 0.6563], ["Al", "1a", 0.7198, 0.5914, 0.125], ["Al", "1a", 0.9558, 0.2638, 0.6966], ["B", "1a", 0.0377, 0.5257, 0.1832], ["B", "1a", 0.0406, 0.3854, 0.0303], ["B", "1a", 0.041, 0.6471, 0.0556], ["B", "1a", 0.115, 0.9751, 0.3083], ["B", "1a", 0.1177, 0.2132, 0.2801], ["B", "1a", 0.123, 0.9885, 0.4757], ["B", "1a", 0.1291, 0.3705, 0.4334], ["B", "1a", 0.1327, 0.2359, 0.5525], ["B", "1a", 0.1949, 0.575, 0.8151], ["B", "1a", 0.1987, 0.807, 0.2247], ["B", "1a", 0.2, 0.3859, 0.1881], ["B", "1a", 0.207, 0.8427, 0.5659], ["B", "1a", 0.2108, 0.5757, 0.9749], ["B", "1a", 0.2277, 0.011, 0.8429], ["B", "1a", 0.2755, 0.214, 0.437], ["B", "1a", 0.2922, 0.382, 0.7179], ["B", "1a", 0.2938, 0.6489, 0.3065], ["B", "1a", 0.3032, 0.8366, 0.0924], ["B", "1a", 0.3069, 0.4189, 0.0554], ["B", "1a", 0.3073, 0.6424, 0.4668], ["B", "1a", 0.3692, 0.851, 0.8514], ["B", "1a", 0.3713, 0.9903, 0.727], ["B", "1a", 0.3823, 0.2391, 0.8052], ["B", "1a", 0.3845, 0.0118, 0.0018], ["B", "1a", 0.3902, 0.2514, 0.9717], ["B", "1a", 0.4594, 0.5778, 0.2244], ["B", "1a", 0.4628, 0.8367, 0.25], ["B", "1a", 0.4661, 0.7002, 0.094], ["B", "1a", 0.5331, 0.5186, 0.6842], ["B", "1a", 0.5377, 0.3847, 0.5287], ["B", "1a", 0.5432, 0.646, 0.5548], ["B", "1a", 0.6092, 0.9683, 0.8084], ["B", "1a", 0.6191, 0.9813, 0.9754], ["B", "1a", 0.6215, 0.2082, 0.7807], ["B", "1a", 0.6293, 0.2329, 0.0526], ["B", "1a", 0.632, 0.3712, 0.9298], ["B", "1a", 0.6926, 0.8011, 0.7245], ["B", "1a", 0.695, 0.3836, 0.6862], ["B", "1a", 0.6978, 0.5815, 0.3142], ["B", "1a", 0.7044, 0.8361, 0.0621], ["B", "1a", 0.7116, 0.579, 0.4753], ["B", "1a", 0.7253, 0.0088, 0.3413], ["B", "1a", 0.7751, 0.2102, 0.9387], ["B", "1a", 0.7873, 0.643, 0.8057], ["B", "1a", 0.7961, 0.3825, 0.2155], ["B", "1a", 0.8018, 0.4165, 0.5556], ["B", "1a", 0.802, 0.6417, 0.9642], ["B", "1a", 0.806, 0.8415, 0.5966], ["B", "1a", 0.8716, 0.8542, 0.3462], ["B", "1a", 0.8725, 0.9852, 0.2238], ["B", "1a", 0.881, 0.2345, 0.3044], ["B", "1a", 0.8837, 0.0099, 0.4992], ["B", "1a", 0.8867, 0.2468, 0.4712], ["B", "1a", 0.958, 0.5808, 0.7249], ["B", "1a", 0.9616, 0.8387, 0.751], ["B", "1a", 0.9668, 0.6983, 0.5973]], "relaxed_in": "r²SCAN", "starting_structure": "a calculated one from the Materials Project"}, "ground_state": {"method": "r²SCAN", "program": "our DFT code", "energy_above_hull_meV_per_atom": 0, "magnetic_order": "none"}, "notes_on_the_results": {"notes": ["The remaining notes are on the crystal's structure and ground state.", "Learned potentials relaxed some other structures of this formula and put them higher, and DFT didn't calculate them, so one may still be lower.", "At its size, the gap in r²SCAN is typically 20 to 40% too narrow, by our tests, and can be under half the real one."]}, "run_times": {"this_property": ["Our DFT code, r²SCAN single point with Bader charges (62 atoms, 100 k-points): 57 s on 16 vCPUs (AMD EPYC)."]}}